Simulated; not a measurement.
{"formula": "Sr2CuRuO6", "space_group": "I4/m", "property": "optical response and colour of a metal", "method": {"name": "r²SCAN+U (U = 3 eV on Cu)", "program": "dft", "known_error": "In our tests on 21 metals, its reflectance near 633 nm missed the measured one by 4 percentage points in the median, but by 19 to 28 in copper, TiN and AuAl₂, and in an earlier test by 38 in VN."}, "notes": ["The spectrum is that of independent particles, without local fields or spin–orbit coupling. The free electrons' damping isn't calculated, but taken as 0.1 eV. The transitions between bands are smeared by 0.1 eV, and their lifetimes, which would smooth peaks and dips, are left out.", "A reflectance is a flat surface's at normal incidence, and the colour is that of its mirror reflection in daylight. They and ε are means over polarisations. The film is free-standing and has that mean ε, and the sunlight is AM1.5G. The sphere is far smaller than the wavelength, and a value for a range is a mean over photon energy.", "These are the figures of the magnetic order that is given, and can change much with that order. The plasma energy and colour can be far off if the moments are false.", "The lowest plasmon is taken as the first energy at which ε₁ rises through zero with an ε₂ under 2, or under 5 if that zero is sharp.", "The remaining notes are on the crystal's structure and ground state.", "r²SCAN+U can choose the wrong magnetic order, or give one to a crystal that really has none."], "caution": "The crystal's structure or ground state is in some doubt; see the notes after the results.", "structure": {"cell": {"a": 5.346, "c": 8.499}, "sites": [["Sr", "4d", 0, 0.5, 0.25], ["Cu", "2a", 0, 0, 0], ["Ru", "2b", 0, 0, 0.5], ["O", "4e", 0, 0, 0.2728], ["O", "8h", 0.1994, 0.3074, 0]], "relaxed_in": "r²SCAN+U (U = 3 eV on Cu)", "starting_structure": "a calculated one from the Alexandria database"}, "values": {"unscreened_plasma_energy_of_free_electrons_eV": 1.48, "least_unscreened_plasma_energy_over_polarisations_eV": 1.3, "polarisation_of_plasmon_and_onset": "across c", "lowest_plasmon_eV": null, "interband_onset_eV": null, "reflectance_percent": {"450 nm": 29, "550 nm": 30, "633 nm": 28, "650 nm": 28}, "permittivity_at_633_nm": {"ε1": 6.3, "ε2": 5.9}, "interband_ε2": {"0.5 eV": 3.4, "0.75 eV": 1.4, "1 eV": 0.97, "1.25 eV": 3.1, "1.5 eV": 5.0, "2 eV": 5.8, "3 eV": 6.4, "5 eV": 5.9}, "colour_CIELAB": {"L*": 61, "a*": -2, "b*": 0, "C*": 3}, "sunlight_absorbed_by_an_opaque_piece_percent": 73, "daylight_through_a_10_nm_film_percent": 52, "width_of_hyperbolic_range_eV": 0.0, "absorption_of_a_small_sphere_in_water_um2_per_um3": {"400 to 700 nm": 16, "700 to 1350 nm": 3.6}, "mean_interband_ε2_from_800_to_2500_nm": 2.5}, "ground_state": {"method": "r²SCAN+U", "program": "dft", "energy_above_hull_meV_per_atom": 15, "magnetic_order": "ferrimagnetic"}, "notes_on_the_results": {"notes": ["The free electrons' plasma energy is 1.48 eV (1.6 across c and 1.3 along c). The plasmon is given for light polarised across c, where the crystal conducts best. That polarisation's ε₁ first rises through zero at 0.66 eV, but with an ε₂ of 2.7 that is too damped to count as a plasmon. With such a loss a zero counts only if its width is under a fifth of its energy, and this one's width is 0.19 eV, which depends on the assumed damping. That polarisation has no plasmon up to 24 eV.", "Up to 8 eV, the mean ε₂ of the transitions between bands has local peaks of 6.8 at 2.4 eV and 6.3 at 5.1 eV. For light polarised across c, the ε₂ of the transitions between bands is already over 1 at 0.3 eV, the lowest energy that is looked at, so no onset is given. But it falls under 1 higher up. Counting only energies below 5 eV, it stays there longest from 0.86 eV, and that stretch ends at 1.09 eV.", "At 633 nm, depending on the polarisation, it reflects 30% across c and 24% along c, a contrast of 6 points.", "Between 0.5 and 5 eV, a small sphere of it in water absorbs with its most prominent peak at 3.72 eV, where its cross-section for each volume is 38 μm² per μm³ and ε is 0.60 + 3.3i for the polarisation that absorbs most. The sphere's plasmon needs ε₁ near −3.5 and a small ε₂.", "From 0.56 eV to 0.66 eV, ε₁ is negative for one polarisation and positive for another. But to count as hyperbolic it has to be larger in size than ε₂ in both, and no such range is 0.05 eV wide. Within that stretch it comes nearest at 0.61 eV, where ε is −1.6 + 3.3i across c and 1.3 + 2.5i along c.", "The remaining notes are on the crystal's structure and ground state.", "The Cu and Ru ions lie on a symmetry axis and, by a rough count from the net moment, may have their d level partly filled. Uniform strains that split it led to no clearly lower state, but no run started from a Jahn–Teller distortion that alternates from ion to ion. So r²SCAN+U could have missed a gap that needs such a distortion, or an order of the orbitals or charges.", "The crystal comes out as a metal with its U, which suits insulators: a U favours moments, and an order of charges or orbitals that would open a gap can be missed.", "The ground state leaves out spin–orbit coupling, which is strong on Ru, and can change or remove the moments, and with them the order and any gap."]}, "run_times": {"this_property": ["r²SCAN+U single point with independent-particle optics (10 atoms, 9×9×9 k-mesh, 102 bands, k·p interpolation between the k-points, spin-polarised): 54 s on 16 vCPUs (AMD EPYC)."]}}